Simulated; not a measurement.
{"formula": "AgZnPO4", "space_group": "P2_1/c", "property": "self-trapping of a carrier as a small polaron", "of": {"carrier": "electron"}, "method": {"name": "r²SCAN supercell at one k-point, searched from several distortions in PBEsol, with the carrier's self-interaction avoided by taking its energy from an orbital of the distorted, neutral cell and its forces from a run with a twentieth of it", "program": "VASP 6.6.1, with our DFT code for the permittivities", "known_error": "In 34 cases in oxides and halides, of which only three were free holes, it agreed with measurement on whether a carrier traps itself."}, "notes": ["A starting distortion around a single atom was calculated for Ag, and for no other element.", "Only a few of the crystal's bonds and sites were distorted, so a trap elsewhere isn't ruled out.", "The remaining notes are on the crystal's structure and ground state.", "r²SCAN puts Cu's and Ag's filled d levels too high, so such a compound's gap is typically 0.8 to 1.5 eV too narrow, and can close."], "values": {"trapping_energy_eV": 0.0}, "structure": {"cell": {"a": 5.119, "b": 10.447, "c": 8.871, "beta": 124.08}, "sites": [["Ag", "4e", 0.1705, 0.1058, 0.4843], ["Zn", "4e", 0.3429, 0.6579, 0.5262], ["P", "4e", 0.3853, 0.1059, 0.2066], ["O", "4e", 0.0709, 0.1221, 0.1905], ["O", "4e", 0.3509, 0.671, 0.1155], ["O", "4e", 0.351, 0.1645, 0.0377], ["O", "4e", 0.4771, 0.5371, 0.7237]], "relaxed_in": "r²SCAN", "starting_structure": "a measured one from the Crystallography Open Database"}, "ground_state": {"method": "r²SCAN", "program": "our DFT code", "energy_above_hull_meV_per_atom": 0, "magnetic_order": "none"}, "notes_on_the_results": {"notes": ["The supercell has 112 atoms, and its images lie 12.5 Å apart. In that cell, at one mean-value k-point, away from Γ, VASP relaxed two starting distortions with PBEsol, in which none bound the electron, and then the likeliest of them with r²SCAN. In r²SCAN, at that k-point, the undistorted cell's lowest empty orbital is 48% on Ag, 36% on O and 12% on Zn, counting only what lies within spheres about the atoms, which would miss much of it if it is s-like.", "No self-trapped electron was found. From the likeliest starting structure it spread too far to count as localised in both functionals, even when the forces that it exerts on the atoms were artificially increased. So the trapping energy is given as 0. A large polaron, wider than the cell, isn't ruled out.", "The remaining notes are on the crystal's structure and ground state.", "An estimate puts this formula's other structure higher. It rests on a stored DFT result in our DFT code's r²SCAN+rVV10, shifted by a fit to the scale of our DFT code's r²SCAN. Only the shift depends on a structure that a learned potential relaxed."]}, "run_times": {"this_property": ["Our DFT code, r²SCAN single point (28 atoms, 36 k-points): 16 s on 4 vCPUs (Intel Xeon Platinum 8488C).", "Our DFT code, r²SCAN DFPT Γ-point phonons, permittivity and Born charges with their ground state (28 atoms, 54 k-points, further k-points of its own for the field's response): 3.5 min on 16 vCPUs (AMD EPYC).", "pydefect, finite-size charge corrections: 2 s on 4 vCPUs (Intel Xeon)."]}}